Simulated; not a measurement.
{"film": "amorphous In–Ga–Zn oxide (In:Ga:Zn = 1:4:1)", "defect": "one added H", "method": "Plane-wave PAW DFT in VASP 6.6.1, with the potentials In_d, Ga_d_GW, Zn, O and H, at 450 eV, in a periodic amorphous cell of about 72 metal atoms, made self-consistent at the one k-point (¼, ¼, ¼). Each run begins with a rough one in PBEsol, which in a charged cell gives a BRMIX warning, as it starts from neutral atoms. Every run is a single point at a structure that r²SCAN relaxed in our DFT code, in a cell that a learned potential had quenched. A defect's structure is a minimum from a search about one site. It needn't be the lowest there, nor its charge the stable one. The cell has one defect for about 100 O, and a uniform background cancels any charge. Its O are matched to the perfect film's by the least movement, which also names any vacant site, and a distance from the defect is from the nearest of that site and its H. r²SCAN and LAK are meta-GGAs, and HSE06 is a screened hybrid. A quadrupole coupling, as NMR sees it, is C_Q = eQV_zz/h, where V_zz is the largest principal value in size of the electric field gradient at the nucleus, with the atoms at rest and no spin. η is that tensor's asymmetry, from 0 to 1, and near 1 the sign of C_Q means little. Q is 2.85783 for ²H, −25.58 for ¹⁷O, 772 for ¹¹⁵In, 107 for ⁷¹Ga and 122 for ⁶⁷Zn, in mb (Pyykkö, Mol. Phys. 116, 1328, 2018), the last good to 8%. The cores are frozen, so their polarisation is left out. The atoms described are any H, any hydroxyl's O, the nearest metal to any H on metal and, where electrons are trapped, the nearby metal or pair of metals whose spheres gain most s electrons in r²SCAN. Beside an H, those must also match the metals that hold the electrons in our DFT code. If that leaves no O or no metal, the most changed one is added, which is that within 4 Å whose 1s level the defect moves most, up or down. In, Ga and Zn count as bonded to O within 2.65, 2.35 and 2.5 Å, and to H within 2.45, 2.2 and 2.25, and H to O within 1.3.", "film's_making": "The film is modelled by 8 cubic, periodic and stoichiometric cells of 174 atoms, with no surface and no hydrogen of their own. A learned potential cooled each from a melt, at 10 K/ps from 1,900 to 700 K, at no pressure. r²SCAN relaxed the cells to zero pressure, though a cube keeps a shear stress of about 1 GPa, and aged them: it put a vacancy (neutral, and +2) or a proton at each O, or a hydride beside each metal atom, relaxed, undid that and relaxed again, and kept any form that was over 0.04 eV lower with no O–O or metal–metal bond. A wider search can still find lower ones. A sputtered or ALD film isn't made so, and its structure may differ.", "known_errors": "Against PySCF's r²SCAN with all electrons in 11 small molecules, the gradients at In, Ga and Zn were on average 10 to 12% too small with the usual potentials, and 2 to 4% with semicore ones, which free the next s and p shells. With either they were about 4% too small at O, and 3% too large at H. In four cells of amorphous InGaZnO₄, semicore potentials raised In's by 10%, Ga's by 9% and Zn's by 4%. No value here is corrected for that. In five defects' cells with the usual potentials, a cutoff of 600 eV or four k-points moved an element's in r²SCAN by under 1% on average. No larger cell was tried, and no second code has repeated a film.", "lab_check": "Against seven measured couplings of Zn, Ga and O in crystalline oxides and hydroxides, r²SCAN's median miss was 20%, which misses our bar of 15%, LAK's 20% and HSE06's 18%. r²SCAN's were 20 to 26% too small at three Ga, 43% at the one Zn, and up to 17% too large at three O. With semicore potentials, which we tried afterwards, its median miss was 18%. We found none at In or H, or in a film.", "series": "Quadrupole couplings: added H atoms in amorphous In–Ga–Zn oxide (In:Ga:Zn = 1:4:1)", "cell": {"name": "cell 5, site 133", "atoms_with_no_defect": "In12 Ga48 Zn12 O102", "side_Å": 12.86, "film's_density_g/cm³": 5.53}, "charge": "−1", "hydrogen_is": "H on metal", "atoms_within_4_Å_of_the_defect_or_described_below,_by_their_numbers_in_this_cell,_xyz_in_Å": "H 174: 0.00 0.00 0.00; Ga 48: -0.25 -1.37 -0.90; Zn 60: 1.46 0.76 -0.83; O 166: 1.79 -1.11 -1.34; O 104: -0.43 -2.34 0.81; O 122: 0.34 2.32 -1.03; O 135: -0.73 -0.22 -2.52; O 100: -2.35 1.40 -0.23; O 160: 0.06 1.54 2.28; Ga 29: 0.20 2.68 0.81; O 141: -2.27 -1.47 -0.84; O 133: 2.17 1.82 0.88; Ga 56: -2.32 0.43 -1.80; Ga 22: -0.89 0.11 2.95; O 99: -2.40 -0.45 2.00; O 92: 2.30 -1.29 1.91; Ga 35: 0.94 -2.49 2.02; Ga 36: -2.38 -2.15 0.97; Zn 70: 2.99 -1.87 0.18; O 72: 0.06 -3.06 -1.83; Ga 45: -3.37 0.95 1.23; O 98: -0.15 -1.58 3.40; Ga 55: 2.18 1.65 2.76; Ga 14: 2.15 -0.84 -3.15; O 106: 1.60 0.87 -3.55", "about_this_form": ["This form came from a search for H on metal, which usually isn't the lowest at this charge: in r²SCAN a hydroxyl beside a metal–metal bond is often lower."], "nuclei": [{"nucleus": "²H of atom 174", "is": "an H on metal", "neighbours_(and_how_many_O_each_metal_has)": "Ga at 1.66 Å (5 O), Zn at 1.84 Å (4 O); nearest O at 2.49 and 2.52 Å", "C_Q_MHz": {"r²SCAN": 0.047, "LAK": 0.049, "HSE06": 0.048}, "η": {"r²SCAN": 0.67, "LAK": 0.66, "HSE06": 0.7}}, {"nucleus": "¹⁷O of atom 166", "is": "the most changed O within 4 Å", "neighbours_(and_how_many_O_each_metal_has)": "Ga at 1.87 Å (4 O), Zn at 1.97 Å (4 O), Zn at 2.08 Å (4 O), Ga at 2.10 Å (5 O)", "from_the_defect_Å": 2.49, "in_the_perfect_film": "Ga at 1.93 Å (4 O), Zn at 1.94 Å (5 O), Ga at 2.01 Å (5 O), Zn at 2.15 Å (4 O)", "moved_from_there_Å": 0.21, "in_the_perfect_film_in_r²SCAN": {"C_Q_MHz": -2.01, "η": 0.32}, "C_Q_MHz": {"r²SCAN": -2.78, "LAK": -2.64, "HSE06": -2.86}, "η": {"r²SCAN": 0.29, "LAK": 0.31, "HSE06": 0.26}}, {"nucleus": "⁷¹Ga of atom 48", "is": "the nearest metal to an H on metal", "neighbours": "O at 1.95, 1.97, 2.02, 2.04 and 2.10 Å; H at 1.66 Å; nearest metal Zn at 2.74 Å", "from_the_defect_Å": 1.66, "in_the_perfect_film": "O at 1.87, 1.88, 1.91, 2.01 and 2.01 Å; nearest metal Ga at 2.91 Å", "moved_from_there_Å": 0.2, "in_the_perfect_film_in_r²SCAN": {"C_Q_MHz": -13.7, "η": 0.84}, "C_Q_MHz": {"r²SCAN": -16.1, "LAK": -16.4, "HSE06": -16.6}, "η": {"r²SCAN": 0.54, "LAK": 0.53, "HSE06": 0.54}}], "other_atoms_within_4_Å": {"columns": "the atom (and its neighbours), its distance from the defect in Å, C_Q in MHz in the perfect film in r²SCAN, the same here in r²SCAN, LAK and HSE06, and η here in r²SCAN", "rows": ["Zn 60 (4 O and 1 H, was 5 O) 1.84 -27.0 -26.7 -26.9 -27.5 0.77", "O 104 (Ga3) 2.52 5.06 5.66 5.40 5.81 0.46", "O 122 (Ga2Zn) 2.56 4.96 5.15 4.88 5.30 0.91", "O 135 (InGa2) 2.63 5.83 6.08 5.75 6.27 0.41", "O 100 (Ga3) 2.75 4.06 4.42 4.15 4.59 0.38", "O 160 (Ga3) 2.75 -6.03 -5.95 -5.66 -6.17 0.76", "Ga 29 (5 O) 2.80 -13.1 -14.5 -14.7 -15.1 0.69", "O 141 (InGa3) 2.83 1.53 2.39 2.21 2.55 0.34", "O 133 (Ga3Zn) 2.96 3.92 3.78 3.56 3.94 0.53", "Ga 56 (5 O) 2.97 13.7 15.0 15.2 15.5 0.80", "Ga 22 (4 O) 3.09 13.1 13.9 13.9 14.5 0.89", "O 99 (Ga3) 3.16 5.49 5.64 5.26 5.85 0.14", "O 92 (GaZn2) 3.26 4.66 4.58 4.30 4.75 0.40", "Ga 35 (5 O) 3.34 -13.7 -21.6 -21.7 -22.5 0.70", "Ga 36 (5 O) 3.35 15.8 17.3 17.5 17.8 0.74", "Zn 70 (4 O) 3.53 -29.7 -24.9 -25.1 -26.0 0.58", "O 72 (Ga3) 3.57 5.41 5.63 5.27 5.84 0.35", "Ga 45 (4 O) 3.71 13.1 12.9 12.8 13.2 0.31", "O 98 (Ga3) 3.75 5.84 6.01 5.75 6.15 0.50", "Ga 55 (5 O) 3.88 -16.3 -17.7 -18.0 -18.4 0.70", "Ga 14 (4 O) 3.91 -12.8 -8.9 -8.8 -9.1 0.90", "O 106 (In2Ga, was In2GaZn) 3.99 3.62 4.73 4.38 4.96 0.64"]}, "run_times": ["r²SCAN ground state, with core levels and field gradients, in VASP, 2 runs (174 to 175 atoms): 490 to 619 s each on 16 vCPUs (Intel Xeon).", "LAK ground state, with core levels and field gradients, in VASP (175 atoms): 917 s on 16 vCPUs (AMD EPYC).", "HSE06 ground state, with core levels and field gradients, in VASP (175 atoms): 5,524 s on 16 vCPUs (AMD EPYC)."]}